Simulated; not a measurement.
{"material": "amorphous In₀.₈Hf₀.₂O₁.₆ on 4H-SiC", "family": "amorphous insulators on GaN and silicon carbide", "design": {"channel": "4H-SiC", "host": "In", "guest": "Hf", "share": 0.2, "nitrogen": 0}, "what": "one periodic stack of amorphous In₀.₈Hf₀.₂O₁.₆ and 4H-SiC(0001), with two interfaces", "formula": "Hf8In32C120H24O76Si120", "method": "Quenched from the melt with the learned potential PET-MAD, and partly relaxed in r²SCAN with the channel's inner planes held. The barriers use this stack's line-up, HSE06 edges for the channel, and dielectric-dependent PBE0 edges for the vibrating glass. The channel is two mirrored halves, whose backs are capped with hydrogen and face each other across a gap.", "check_against_measurements": {"summary": "Barriers for holes were compared with 18 photoemission values from three groups, mostly of simple oxides on GaN. A change of insulator within one group's values was 0.63 eV off, against 1.03 eV for predicting no change, but among the metal oxides alone it was hardly better than predicting no change. Barriers for electrons failed the same check (1.6 eV off, no better than no change), and oxynitrides, the interface's own dipole and the other properties are unchecked.", "properties": {"barrier for holes": {"bar": "missed, with an error in a change of 0.63 eV, where 0.5 was allowed and predicting no change gives 1.03", "least_change_taken_as_resolved": "0.65 eV"}}, "failed": {"barrier for electrons": "an error in a change of 1.63 eV, against a bar of 0.50 and 1.60 for predicting no change"}}, "known_limit": "Against 12 measured cases on GaN and SiC, ten of this method's conduction edges were within about 0.8 eV, as often high as low. MgO's was about 3 eV too low, and that of an oxide of Al and Ti 1.5 eV too high. So a change in the barrier for electrons between insulators was no better than predicting none.", "caveats": ["By our own rule, a cell is partly crystallised if its cations' strongest Bragg peak is over half a perfect crystal's. Glassy ones have 0.15 to 0.4 of it, and some lie between.", "The hybrid's gaps of these glasses can miss those of real films by about 2 eV either way. Silica's is 9.9 eV against a measured 8.9 (Afanas'ev and Stesmans, 2000), and MgO's barriers on GaN are 2.3 eV for holes and 0.1 for electrons, against a measured 1.2 and 2.8 (Supardan and colleagues, 2019)."], "quench_ps": 13.8, "partly_crystallised": false, "strongest_bragg_peak_of_the_cations": 0.378, "barriers_ev": {"electrons": -2.192, "holes": 2.243}, "r2scan_gap_at_one_k_point_ev": 0.681, "largest_force_left_ev_angstrom": 0.1, "structure_from_learned_potential": {"lattice_angstrom": [[9.228, 5.328, 0.0], [-9.228, 5.328, 0.0], [0.0, 0.0, 46.163]], "sites_fractional": [["Si", 0.0038, 0.5003, 0.5947], ["Si", 0.1658, 0.8359, 0.5932], ["Si", 0.0003, 0.0035, 0.5926], ["Si", 0.1683, 0.3326, 0.5948], ["Si", 0.338, 0.6742, 0.5939], ["Si", 0.3338, 0.1645, 0.5923], ["Si", 0.499, 0.4968, 0.5944], ["Si", 0.6674, 0.834, 0.5936], ["Si", 0.5036, 0.0034, 0.5932], ["Si", 0.6694, 0.3391, 0.5936], ["Si", 0.8356, 0.6698, 0.5937], ["Si", 0.8353, 0.1714, 0.5951], ["C", 0.168, 0.6685, 0.5805], ["C", 0.3348, 0.9985, 0.5795], ["C", 0.1682, 0.1692, 0.5795], ["C", 0.334, 0.5021, 0.5815], ["C", 0.5031, 0.8367, 0.5794], ["C", 0.5006, 0.3341, 0.5795], ["C", 0.666, 0.6653, 0.5806], ["C", 0.8324, 0.0032, 0.5804], ["C", 0.6696, 0.171, 0.5803], ["C", 0.8385, 0.5042, 0.5805], ["C", 0.0001, 0.8357, 0.5793], ["C", 0.0028, 0.3341, 0.5806], ["Si", 0.1666, 0.6668, 0.5395], ["Si", 0.3336, 0.9994, 0.539], ["Si", 0.1668, 0.1675, 0.539], ["Si", 0.3332, 0.5001, 0.5398], ["Si", 0.5004, 0.8339, 0.539], ["Si", 0.5002, 0.3337, 0.5391], ["Si", 0.6663, 0.666, 0.5395], ["Si", 0.8328, 0.0009, 0.5395], ["Si", 0.6673, 0.1674, 0.5395], ["Si", 0.8345, 0.5009, 0.5395], ["Si", 0.9999, 0.8334, 0.5389], ["Si", 0.0004, 0.3332, 0.5396], ["C", 0.1667, 0.5, 0.5256], ["C", 0.3333, 0.8333, 0.5256], ["C", 0.1667, 1.0, 0.5256], ["C", 0.3333, 0.3333, 0.5256], ["C", 0.5, 0.6667, 0.5256], ["C", 0.5, 0.1667, 0.5256], ["C", 0.6667, 0.5, 0.5256], ["C", 0.8333, 0.8333, 0.5256], ["C", 0.6667, 1.0, 0.5256], ["C", 0.8333, 0.3333, 0.5256], ["C", 0.0, 0.6667, 0.5256], ["C", 0.0, 0.1667, 0.5256], ["Si", 0.1667, 0.5, 0.4846], ["Si", 0.3333, 0.8333, 0.4846], ["Si", 0.1667, 1.0, 0.4846], ["Si", 0.3333, 0.3333, 0.4846], ["Si", 0.5, 0.6667, 0.4846], ["Si", 0.5, 0.1667, 0.4846], ["Si", 0.6667, 0.5, 0.4846], ["Si", 0.8333, 0.8333, 0.4846], ["Si", 0.6667, 1.0, 0.4846], ["Si", 0.8333, 0.3333, 0.4846], ["Si", 0.0, 0.6667, 0.4846], ["Si", 0.0, 0.1667, 0.4846], ["C", 0.1667, 0.6667, 0.4709], ["C", 0.3333, 0.0, 0.4709], ["C", 0.1667, 0.1667, 0.4709], ["C", 0.3333, 0.5, 0.4709], ["C", 0.5, 0.8333, 0.4709], ["C", 0.5, 0.3333, 0.4709], ["C", 0.6667, 0.6667, 0.4709], ["C", 0.8333, 0.0, 0.4709], ["C", 0.6667, 0.1667, 0.4709], ["C", 0.8333, 0.5, 0.4709], ["C", 0.0, 0.8333, 0.4709], ["C", 0.0, 0.3333, 0.4709], ["Si", 0.1667, 0.6667, 0.43], ["Si", 0.3333, 0.0, 0.43], ["Si", 0.1667, 0.1667, 0.43], ["Si", 0.3333, 0.5, 0.43], ["Si", 0.5, 0.8333, 0.43], ["Si", 0.5, 0.3333, 0.43], ["Si", 0.6667, 0.6667, 0.43], ["Si", 0.8333, 0.0, 0.43], ["Si", 0.6667, 0.1667, 0.43], ["Si", 0.8333, 0.5, 0.43], ["Si", 0.0, 0.8333, 0.43], ["Si", 0.0, 0.3333, 0.43], ["C", 1.0, 0.5, 0.4165], ["C", 0.1667, 0.8333, 0.4165], ["C", 0.0, 0.0, 0.4165], ["C", 0.1667, 0.3333, 0.4165], ["C", 0.3333, 0.6667, 0.4165], ["C", 0.3333, 0.1667, 0.4165], ["C", 0.5, 0.5, 0.4165], ["C", 0.6667, 0.8333, 0.4165], ["C", 0.5, 1.0, 0.4165], ["C", 0.6667, 0.3333, 0.4165], ["C", 0.8333, 0.6667, 0.4165], ["C", 0.8333, 0.1667, 0.4165], ["Si", 1.0, 0.5, 0.3755], ["Si", 0.1667, 0.8333, 0.3755], ["Si", 0.0, 0.0, 0.3755], ["Si", 0.1667, 0.3333, 0.3755], ["Si", 0.3333, 0.6667, 0.3755], ["Si", 0.3333, 0.1667, 0.3755], ["Si", 0.5, 0.5, 0.3755], ["Si", 0.6667, 0.8333, 0.3755], ["Si", 0.5, 1.0, 0.3755], ["Si", 0.6667, 0.3333, 0.3755], ["Si", 0.8333, 0.6667, 0.3755], ["Si", 0.8333, 0.1667, 0.3755], ["C", 0.1667, 0.6667, 0.3618], ["C", 0.3333, 0.0, 0.3618], ["C", 0.1667, 0.1667, 0.3618], ["C", 0.3333, 0.5, 0.3618], ["C", 0.5, 0.8333, 0.3618], ["C", 0.5, 0.3333, 0.3618], ["C", 0.6667, 0.6667, 0.3618], ["C", 0.8333, 0.0, 0.3618], ["C", 0.6667, 0.1667, 0.3618], ["C", 0.8333, 0.5, 0.3618], ["C", 0.0, 0.8333, 0.3618], ["C", 0.0, 0.3333, 0.3618], ["H", 0.1667, 0.6667, 0.3386], ["H", 0.3333, 0.0, 0.3386], ["H", 0.1667, 0.1667, 0.3386], ["H", 0.3333, 0.5, 0.3386], ["H", 0.5, 0.8333, 0.3386], ["H", 0.5, 0.3333, 0.3386], ["H", 0.6667, 0.6667, 0.3386], ["H", 0.8333, 0.0, 0.3386], ["H", 0.6667, 0.1667, 0.3386], ["H", 0.8333, 0.5, 0.3386], ["H", 0.0, 0.8333, 0.3386], ["H", 0.0, 0.3333, 0.3386], ["Si", 0.9973, 0.5037, 0.0001], ["Si", 0.1665, 0.8363, 0.9984], ["Si", 0.002, 0.0055, 0.9993], ["Si", 0.1662, 0.3383, 0.0014], ["Si", 0.3319, 0.6702, 0.9986], ["Si", 0.3339, 0.1713, 0.9997], ["Si", 0.4997, 0.5016, 0.9991], ["Si", 0.6647, 0.835, 0.9999], ["Si", 0.4989, 0.0016, 0.9996], ["Si", 0.666, 0.3357, 0.0015], ["Si", 0.8304, 0.6712, 0.0007], ["Si", 0.8317, 0.1687, 0.9991], ["C", 0.166, 0.6692, 0.0129], ["C", 0.3327, 0.0028, 0.013], ["C", 0.1669, 0.1702, 0.0135], ["C", 0.3339, 0.5048, 0.0133], ["C", 0.4978, 0.8348, 0.0132], ["C", 0.4992, 0.3358, 0.0141], ["C", 0.6642, 0.6688, 0.0139], ["C", 0.8334, 0.0023, 0.013], ["C", 0.6656, 0.1673, 0.0137], ["C", 0.8324, 0.5044, 0.014], ["C", 0.0002, 0.8373, 0.013], ["C", 0.9975, 0.3362, 0.0136], ["Si", 0.1669, 0.6672, 0.054], ["Si", 0.3333, 0.0004, 0.054], ["Si", 0.1667, 0.1669, 0.0544], ["Si", 0.3338, 0.5014, 0.0542], ["Si", 0.4994, 0.8333, 0.0542], ["Si", 0.4996, 0.3337, 0.0545], ["Si", 0.666, 0.6669, 0.0545], ["Si", 0.8335, 0.0003, 0.0541], ["Si", 0.6663, 0.1663, 0.0544], ["Si", 0.8334, 0.5009, 0.0547], ["Si", 0.0003, 0.8342, 0.0541], ["Si", 0.9993, 0.3337, 0.0544], ["C", 0.1667, 0.5, 0.0681], ["C", 0.3333, 0.8333, 0.0681], ["C", 0.1667, 1.0, 0.0681], ["C", 0.3333, 0.3333, 0.0681], ["C", 0.5, 0.6667, 0.0681], ["C", 0.5, 0.1667, 0.0681], ["C", 0.6667, 0.5, 0.0681], ["C", 0.8333, 0.8333, 0.0681], ["C", 0.6667, 1.0, 0.0681], ["C", 0.8333, 0.3333, 0.0681], ["C", 0.0, 0.6667, 0.0681], ["C", 0.0, 0.1667, 0.0681], ["Si", 0.1667, 0.5, 0.1091], ["Si", 0.3333, 0.8333, 0.1091], ["Si", 0.1667, 1.0, 0.1091], ["Si", 0.3333, 0.3333, 0.1091], ["Si", 0.5, 0.6667, 0.1091], ["Si", 0.5, 0.1667, 0.1091], ["Si", 0.6667, 0.5, 0.1091], ["Si", 0.8333, 0.8333, 0.1091], ["Si", 0.6667, 1.0, 0.1091], ["Si", 0.8333, 0.3333, 0.1091], ["Si", 0.0, 0.6667, 0.1091], ["Si", 0.0, 0.1667, 0.1091], ["C", 0.1667, 0.6667, 0.1227], ["C", 0.3333, 0.0, 0.1227], ["C", 0.1667, 0.1667, 0.1227], ["C", 0.3333, 0.5, 0.1227], ["C", 0.5, 0.8333, 0.1227], ["C", 0.5, 0.3333, 0.1227], ["C", 0.6667, 0.6667, 0.1227], ["C", 0.8333, 0.0, 0.1227], ["C", 0.6667, 0.1667, 0.1227], ["C", 0.8333, 0.5, 0.1227], ["C", 0.0, 0.8333, 0.1227], ["C", 0.0, 0.3333, 0.1227], ["Si", 0.1667, 0.6667, 0.1636], ["Si", 0.3333, 0.0, 0.1636], ["Si", 0.1667, 0.1667, 0.1636], ["Si", 0.3333, 0.5, 0.1636], ["Si", 0.5, 0.8333, 0.1636], ["Si", 0.5, 0.3333, 0.1636], ["Si", 0.6667, 0.6667, 0.1636], ["Si", 0.8333, 0.0, 0.1636], ["Si", 0.6667, 0.1667, 0.1636], ["Si", 0.8333, 0.5, 0.1636], ["Si", 0.0, 0.8333, 0.1636], ["Si", 0.0, 0.3333, 0.1636], ["C", 1.0, 0.5, 0.1772], ["C", 0.1667, 0.8333, 0.1772], ["C", 0.0, 0.0, 0.1772], ["C", 0.1667, 0.3333, 0.1772], ["C", 0.3333, 0.6667, 0.1772], ["C", 0.3333, 0.1667, 0.1772], ["C", 0.5, 0.5, 0.1772], ["C", 0.6667, 0.8333, 0.1772], ["C", 0.5, 1.0, 0.1772], ["C", 0.6667, 0.3333, 0.1772], ["C", 0.8333, 0.6667, 0.1772], ["C", 0.8333, 0.1667, 0.1772], ["Si", 1.0, 0.5, 0.2182], ["Si", 0.1667, 0.8333, 0.2182], ["Si", 0.0, 0.0, 0.2182], ["Si", 0.1667, 0.3333, 0.2182], ["Si", 0.3333, 0.6667, 0.2182], ["Si", 0.3333, 0.1667, 0.2182], ["Si", 0.5, 0.5, 0.2182], ["Si", 0.6667, 0.8333, 0.2182], ["Si", 0.5, 1.0, 0.2182], ["Si", 0.6667, 0.3333, 0.2182], ["Si", 0.8333, 0.6667, 0.2182], ["Si", 0.8333, 0.1667, 0.2182], ["C", 0.1667, 0.6667, 0.2318], ["C", 0.3333, 0.0, 0.2318], ["C", 0.1667, 0.1667, 0.2318], ["C", 0.3333, 0.5, 0.2318], ["C", 0.5, 0.8333, 0.2318], ["C", 0.5, 0.3333, 0.2318], ["C", 0.6667, 0.6667, 0.2318], ["C", 0.8333, 0.0, 0.2318], ["C", 0.6667, 0.1667, 0.2318], ["C", 0.8333, 0.5, 0.2318], ["C", 0.0, 0.8333, 0.2318], ["C", 0.0, 0.3333, 0.2318], ["H", 0.1667, 0.6667, 0.255], ["H", 0.3333, 0.0, 0.255], ["H", 0.1667, 0.1667, 0.255], ["H", 0.3333, 0.5, 0.255], ["H", 0.5, 0.8333, 0.255], ["H", 0.5, 0.3333, 0.255], ["H", 0.6667, 0.6667, 0.255], ["H", 0.8333, 0.0, 0.255], ["H", 0.6667, 0.1667, 0.255], ["H", 0.8333, 0.5, 0.255], ["H", 0.0, 0.8333, 0.255], ["H", 0.0, 0.3333, 0.255], ["O", 0.0776, 0.6961, 0.856], ["In", 0.736, 0.2565, 0.8828], ["In", 0.6566, 0.203, 0.6561], ["In", 0.4355, 0.051, 0.7594], ["In", 0.0838, 0.0862, 0.7179], ["O", 0.4442, 0.6008, 0.8047], ["O", 0.3388, 0.1784, 0.9642], ["O", 0.8423, 0.0153, 0.7337], ["O", 0.5298, 0.4089, 0.7567], ["O", 0.2264, 0.0004, 0.8464], ["O", 0.8977, 0.3785, 0.8528], ["O", 0.6521, 0.8034, 0.8537], ["O", 0.2471, 0.8731, 0.7774], ["O", 0.9563, 0.7156, 0.9154], ["O", 0.1673, 0.8384, 0.9635], ["In", 0.592, 0.0523, 0.8191], ["O", 0.1495, 0.8317, 0.6287], ["O", 0.9799, 0.8627, 0.7288], ["In", 0.3983, 0.0134, 0.8777], ["O", 0.5705, 0.1673, 0.8535], ["O", 0.2876, 0.5847, 0.749], ["O", 0.8953, 0.1983, 0.8943], ["O", 0.9695, 0.5846, 0.7436], ["In", 0.8547, 0.846, 0.9363], ["In", 0.6551, 0.6272, 0.6578], ["O", 0.3285, 0.148, 0.6267], ["O", 0.1629, 0.5074, 0.6819], ["O", 0.4709, 0.6747, 0.9122], ["O", 0.0219, 0.2055, 0.6921], ["In", 0.9099, 0.5389, 0.8288], ["Hf", 0.5007, 0.7301, 0.7709], ["O", 0.1894, 0.3235, 0.9123], ["O", 0.7285, 0.9073, 0.9121], ["Hf", 0.1357, 0.107, 0.8247], ["O", 0.7039, 0.529, 0.8233], ["O", 0.9899, 0.5053, 0.9642], ["In", 0.21, 0.8172, 0.8214], ["O", 0.0103, 0.0134, 0.9632], ["In", 0.3462, 0.499, 0.9379], ["O", 0.3071, 0.1066, 0.7294], ["In", 0.1606, 0.6999, 0.932], ["O", 0.0511, 0.0519, 0.786], ["In", 0.3497, 0.5581, 0.7073], ["O", 0.3334, 0.676, 0.9621], ["O", 0.115, 0.522, 0.8042], ["In", 0.8311, 0.9979, 0.8723], ["In", 0.0383, 0.8444, 0.877], ["O", 0.1569, 0.0401, 0.6777], ["In", 0.3313, 0.2858, 0.656], ["O", 0.6766, 0.3561, 0.6282], ["In", 0.1751, 0.6762, 0.6553], ["O", 0.6572, 0.8247, 0.6288], ["O", 0.4909, 0.4812, 0.6304], ["In", 0.3273, 0.0094, 0.6901], ["O", 0.3502, 0.7017, 0.629], ["O", 0.5384, 0.9327, 0.7748], ["O", 0.0949, 0.256, 0.8402], ["O", 0.9422, 0.9228, 0.8446], ["Hf", 0.2504, 0.4515, 0.819], ["O", 0.4834, 0.2159, 0.6772], ["O", 0.82, 0.6727, 0.9651], ["O", 0.5849, 0.062, 0.909], ["In", 0.8225, 0.5146, 0.9381], ["In", 0.1821, 0.1341, 0.9303], ["O", 0.7201, 0.8099, 0.7808], ["Hf", 0.5463, 0.8772, 0.9322], ["O", 0.8476, 0.3385, 0.6851], ["O", 0.8439, 0.1916, 0.6308], ["O", 0.5981, 0.1923, 0.729], ["O", 0.9743, 0.732, 0.8052], ["In", 0.7838, 0.1667, 0.7183], ["O", 0.3414, 0.1157, 0.9085], ["In", 0.0767, 0.3838, 0.8757], ["O", 0.6701, 0.3397, 0.9663], ["In", 0.7615, 0.7986, 0.7218], ["O", 0.8298, 0.1692, 0.9639], ["O", 0.4985, 0.4983, 0.9642], ["O", 0.518, 0.0079, 0.6288], ["O", 0.1669, 0.3443, 0.966], ["In", 0.7572, 0.7498, 0.8214], ["Hf", 0.0157, 0.3238, 0.6605], ["In", 0.0363, 0.7911, 0.7635], ["O", 0.5077, 0.6813, 0.6768], ["O", 0.3581, 0.3675, 0.6981], ["Hf", 0.5304, 0.8592, 0.6578], ["O", 0.1678, 0.3239, 0.6313], ["Hf", 0.5155, 0.3316, 0.7186], ["O", 0.2789, 0.5332, 0.8577], ["In", 0.4458, 0.7313, 0.8702], ["O", 0.7907, 0.0699, 0.8211], ["O", 0.3392, 0.8197, 0.9035], ["In", 0.8566, 0.0561, 0.7796], ["In", 0.8869, 0.5399, 0.7021], ["O", 0.02, 0.4938, 0.6302], ["O", 0.6761, 0.3669, 0.9103], ["O", 0.3172, 0.2992, 0.8118], ["In", 0.5309, 0.37, 0.8], ["O", 0.6574, 0.0359, 0.6817], ["O", 0.6621, 0.8362, 0.9645], ["In", 0.992, 0.3063, 0.9376], ["O", 0.0104, 0.9905, 0.9023], ["O", 0.0559, 0.4933, 0.9122], ["Hf", 0.9986, 0.8636, 0.6555], ["O", 0.9969, 0.0019, 0.6273], ["O", 0.8372, 0.6832, 0.6293], ["In", 0.5166, 0.1853, 0.9376], ["O", 0.9107, 0.2631, 0.7569], ["O", 0.5025, 0.9999, 0.9639], ["O", 0.351, 0.8385, 0.6809], ["O", 0.6803, 0.5127, 0.6969], ["O", 0.518, 0.1717, 0.7959], ["O", 0.0303, 0.7139, 0.679], ["In", 0.0685, 0.4762, 0.7603], ["O", 0.82, 0.8146, 0.6786], ["O", 0.5516, 0.6857, 0.7325], ["O", 0.4097, 0.8692, 0.841]]}, "structure_after_r2scan": {"lattice_angstrom": [[9.228, 5.328, 0.0], [-9.228, 5.328, 0.0], [0.0, 0.0, 46.163]], "sites_fractional": [["Si", 0.0036, 0.4966, 0.5947], ["Si", 0.1663, 0.8325, 0.5931], ["Si", 0.0007, 0.0006, 0.5926], ["Si", 0.1685, 0.3293, 0.5945], ["Si", 0.3381, 0.6709, 0.5937], ["Si", 0.3341, 0.1611, 0.592], ["Si", 0.4985, 0.4941, 0.594], ["Si", 0.6679, 0.831, 0.5933], ["Si", 0.5032, 0.0001, 0.5931], ["Si", 0.6689, 0.3369, 0.5936], ["Si", 0.8361, 0.6667, 0.5933], ["Si", 0.8353, 0.1684, 0.5946], ["C", 0.1679, 0.6653, 0.5807], ["C", 0.3348, 0.9955, 0.5795], ["C", 0.1684, 0.1663, 0.5795], ["C", 0.3338, 0.4996, 0.5815], ["C", 0.5034, 0.8339, 0.5795], ["C", 0.5004, 0.3317, 0.5795], ["C", 0.6663, 0.6626, 0.5806], ["C", 0.833, 0.0005, 0.5805], ["C", 0.6691, 0.1687, 0.5805], ["C", 0.8385, 0.5011, 0.5806], ["C", 0.0008, 0.8334, 0.5794], ["C", 0.0029, 0.3314, 0.5806], ["Si", 0.1666, 0.6662, 0.5394], ["Si", 0.3335, 0.9988, 0.5389], ["Si", 0.1668, 0.1669, 0.5389], ["Si", 0.3332, 0.4997, 0.5396], ["Si", 0.5005, 0.8335, 0.5389], ["Si", 0.5002, 0.3333, 0.539], ["Si", 0.6662, 0.6655, 0.5393], ["Si", 0.8329, 0.0004, 0.5393], ["Si", 0.6672, 0.167, 0.5394], ["Si", 0.8347, 0.5004, 0.5394], ["Si", 0.0001, 0.8331, 0.5389], ["Si", 0.0006, 0.3328, 0.5394], ["C", 0.1667, 0.5, 0.5256], ["C", 0.3333, 0.8333, 0.5256], ["C", 0.1667, 1.0, 0.5256], ["C", 0.3333, 0.3333, 0.5256], ["C", 0.5, 0.6667, 0.5256], ["C", 0.5, 0.1667, 0.5256], ["C", 0.6667, 0.5, 0.5256], ["C", 0.8333, 0.8333, 0.5256], ["C", 0.6667, 1.0, 0.5256], ["C", 0.8333, 0.3333, 0.5256], ["C", 0.0, 0.6667, 0.5256], ["C", 0.0, 0.1667, 0.5256], ["Si", 0.1667, 0.5, 0.4846], ["Si", 0.3333, 0.8333, 0.4846], ["Si", 0.1667, 1.0, 0.4846], ["Si", 0.3333, 0.3333, 0.4846], ["Si", 0.5, 0.6667, 0.4846], ["Si", 0.5, 0.1667, 0.4846], ["Si", 0.6667, 0.5, 0.4846], ["Si", 0.8333, 0.8333, 0.4846], ["Si", 0.6667, 1.0, 0.4846], ["Si", 0.8333, 0.3333, 0.4846], ["Si", 0.0, 0.6667, 0.4846], ["Si", 0.0, 0.1667, 0.4846], ["C", 0.1667, 0.6667, 0.4709], ["C", 0.3333, 0.0, 0.4709], ["C", 0.1667, 0.1667, 0.4709], ["C", 0.3333, 0.5, 0.4709], ["C", 0.5, 0.8333, 0.4709], ["C", 0.5, 0.3333, 0.4709], ["C", 0.6667, 0.6667, 0.4709], ["C", 0.8333, 0.0, 0.4709], ["C", 0.6667, 0.1667, 0.4709], ["C", 0.8333, 0.5, 0.4709], ["C", 0.0, 0.8333, 0.4709], ["C", 0.0, 0.3333, 0.4709], ["Si", 0.1667, 0.6667, 0.43], ["Si", 0.3333, 0.0, 0.43], ["Si", 0.1667, 0.1667, 0.43], ["Si", 0.3333, 0.5, 0.43], ["Si", 0.5, 0.8333, 0.43], ["Si", 0.5, 0.3333, 0.43], ["Si", 0.6667, 0.6667, 0.43], ["Si", 0.8333, 0.0, 0.43], ["Si", 0.6667, 0.1667, 0.43], ["Si", 0.8333, 0.5, 0.43], ["Si", 0.0, 0.8333, 0.43], ["Si", 0.0, 0.3333, 0.43], ["C", 1.0, 0.5, 0.4165], ["C", 0.1667, 0.8333, 0.4165], ["C", 0.0, 0.0, 0.4165], ["C", 0.1667, 0.3333, 0.4165], ["C", 0.3333, 0.6667, 0.4165], ["C", 0.3333, 0.1667, 0.4165], ["C", 0.5, 0.5, 0.4165], ["C", 0.6667, 0.8333, 0.4165], ["C", 0.5, 1.0, 0.4165], ["C", 0.6667, 0.3333, 0.4165], ["C", 0.8333, 0.6667, 0.4165], ["C", 0.8333, 0.1667, 0.4165], ["Si", 1.0, 0.5, 0.3755], ["Si", 0.1667, 0.8333, 0.3755], ["Si", 0.0, 0.0, 0.3755], ["Si", 0.1667, 0.3333, 0.3755], ["Si", 0.3333, 0.6667, 0.3755], ["Si", 0.3333, 0.1667, 0.3755], ["Si", 0.5, 0.5, 0.3755], ["Si", 0.6667, 0.8333, 0.3755], ["Si", 0.5, 1.0, 0.3755], ["Si", 0.6667, 0.3333, 0.3755], ["Si", 0.8333, 0.6667, 0.3755], ["Si", 0.8333, 0.1667, 0.3755], ["C", 0.1667, 0.6667, 0.3618], ["C", 0.3333, 0.0, 0.3618], ["C", 0.1667, 0.1667, 0.3618], ["C", 0.3333, 0.5, 0.3618], ["C", 0.5, 0.8333, 0.3618], ["C", 0.5, 0.3333, 0.3618], ["C", 0.6667, 0.6667, 0.3618], ["C", 0.8333, 0.0, 0.3618], ["C", 0.6667, 0.1667, 0.3618], ["C", 0.8333, 0.5, 0.3618], ["C", 0.0, 0.8333, 0.3618], ["C", 0.0, 0.3333, 0.3618], ["H", 0.1667, 0.6667, 0.3386], ["H", 0.3333, 0.0, 0.3386], ["H", 0.1667, 0.1667, 0.3386], ["H", 0.3333, 0.5, 0.3386], ["H", 0.5, 0.8333, 0.3386], ["H", 0.5, 0.3333, 0.3386], ["H", 0.6667, 0.6667, 0.3386], ["H", 0.8333, 0.0, 0.3386], ["H", 0.6667, 0.1667, 0.3386], ["H", 0.8333, 0.5, 0.3386], ["H", 0.0, 0.8333, 0.3386], ["H", 0.0, 0.3333, 0.3386], ["Si", 0.9969, 0.5003, 0.9998], ["Si", 0.1657, 0.8346, 0.998], ["Si", 0.0006, 0.0037, 0.0003], ["Si", 0.1663, 0.3362, 0.002], ["Si", 0.3328, 0.6684, 0.9989], ["Si", 0.334, 0.1682, 0.0], ["Si", 0.4976, 0.4988, 0.9989], ["Si", 0.6631, 0.8328, 0.0011], ["Si", 0.4979, 0.9984, 0.0001], ["Si", 0.6639, 0.3328, 0.0017], ["Si", 0.8299, 0.6685, 0.0006], ["Si", 0.8301, 0.1664, 0.9996], ["C", 0.1654, 0.6672, 0.0124], ["C", 0.3317, 0.9998, 0.0131], ["C", 0.1669, 0.1681, 0.0137], ["C", 0.3336, 0.5031, 0.0135], ["C", 0.4973, 0.8329, 0.0137], ["C", 0.4983, 0.334, 0.0141], ["C", 0.6639, 0.6663, 0.0137], ["C", 0.8322, 0.0004, 0.0134], ["C", 0.6643, 0.1654, 0.0138], ["C", 0.832, 0.502, 0.0135], ["C", 0.9993, 0.8351, 0.0128], ["C", 0.9969, 0.3337, 0.0136], ["Si", 0.1667, 0.6668, 0.0539], ["Si", 0.333, 0.9998, 0.0541], ["Si", 0.1669, 0.1665, 0.0546], ["Si", 0.3339, 0.5011, 0.0544], ["Si", 0.4991, 0.8329, 0.0545], ["Si", 0.4993, 0.3334, 0.0546], ["Si", 0.6659, 0.6662, 0.0545], ["Si", 0.8332, 0.0001, 0.0544], ["Si", 0.666, 0.1659, 0.0546], ["Si", 0.8333, 0.5006, 0.0546], ["Si", 0.0001, 0.8337, 0.0541], ["Si", 0.9991, 0.3334, 0.0545], ["C", 0.1667, 0.5, 0.0681], ["C", 0.3333, 0.8333, 0.0681], ["C", 0.1667, 1.0, 0.0681], ["C", 0.3333, 0.3333, 0.0681], ["C", 0.5, 0.6667, 0.0681], ["C", 0.5, 0.1667, 0.0681], ["C", 0.6667, 0.5, 0.0681], ["C", 0.8333, 0.8333, 0.0681], ["C", 0.6667, 1.0, 0.0681], ["C", 0.8333, 0.3333, 0.0681], ["C", 0.0, 0.6667, 0.0681], ["C", 0.0, 0.1667, 0.0681], ["Si", 0.1667, 0.5, 0.1091], ["Si", 0.3333, 0.8333, 0.1091], ["Si", 0.1667, 1.0, 0.1091], ["Si", 0.3333, 0.3333, 0.1091], ["Si", 0.5, 0.6667, 0.1091], ["Si", 0.5, 0.1667, 0.1091], ["Si", 0.6667, 0.5, 0.1091], ["Si", 0.8333, 0.8333, 0.1091], ["Si", 0.6667, 1.0, 0.1091], ["Si", 0.8333, 0.3333, 0.1091], ["Si", 0.0, 0.6667, 0.1091], ["Si", 0.0, 0.1667, 0.1091], ["C", 0.1667, 0.6667, 0.1227], ["C", 0.3333, 0.0, 0.1227], ["C", 0.1667, 0.1667, 0.1227], ["C", 0.3333, 0.5, 0.1227], ["C", 0.5, 0.8333, 0.1227], ["C", 0.5, 0.3333, 0.1227], ["C", 0.6667, 0.6667, 0.1227], ["C", 0.8333, 0.0, 0.1227], ["C", 0.6667, 0.1667, 0.1227], ["C", 0.8333, 0.5, 0.1227], ["C", 0.0, 0.8333, 0.1227], ["C", 0.0, 0.3333, 0.1227], ["Si", 0.1667, 0.6667, 0.1636], ["Si", 0.3333, 0.0, 0.1636], ["Si", 0.1667, 0.1667, 0.1636], ["Si", 0.3333, 0.5, 0.1636], ["Si", 0.5, 0.8333, 0.1636], ["Si", 0.5, 0.3333, 0.1636], ["Si", 0.6667, 0.6667, 0.1636], ["Si", 0.8333, 0.0, 0.1636], ["Si", 0.6667, 0.1667, 0.1636], ["Si", 0.8333, 0.5, 0.1636], ["Si", 0.0, 0.8333, 0.1636], ["Si", 0.0, 0.3333, 0.1636], ["C", 1.0, 0.5, 0.1772], ["C", 0.1667, 0.8333, 0.1772], ["C", 0.0, 0.0, 0.1772], ["C", 0.1667, 0.3333, 0.1772], ["C", 0.3333, 0.6667, 0.1772], ["C", 0.3333, 0.1667, 0.1772], ["C", 0.5, 0.5, 0.1772], ["C", 0.6667, 0.8333, 0.1772], ["C", 0.5, 1.0, 0.1772], ["C", 0.6667, 0.3333, 0.1772], ["C", 0.8333, 0.6667, 0.1772], ["C", 0.8333, 0.1667, 0.1772], ["Si", 1.0, 0.5, 0.2182], ["Si", 0.1667, 0.8333, 0.2182], ["Si", 0.0, 0.0, 0.2182], ["Si", 0.1667, 0.3333, 0.2182], ["Si", 0.3333, 0.6667, 0.2182], ["Si", 0.3333, 0.1667, 0.2182], ["Si", 0.5, 0.5, 0.2182], ["Si", 0.6667, 0.8333, 0.2182], ["Si", 0.5, 1.0, 0.2182], ["Si", 0.6667, 0.3333, 0.2182], ["Si", 0.8333, 0.6667, 0.2182], ["Si", 0.8333, 0.1667, 0.2182], ["C", 0.1667, 0.6667, 0.2318], ["C", 0.3333, 0.0, 0.2318], ["C", 0.1667, 0.1667, 0.2318], ["C", 0.3333, 0.5, 0.2318], ["C", 0.5, 0.8333, 0.2318], ["C", 0.5, 0.3333, 0.2318], ["C", 0.6667, 0.6667, 0.2318], ["C", 0.8333, 0.0, 0.2318], ["C", 0.6667, 0.1667, 0.2318], ["C", 0.8333, 0.5, 0.2318], ["C", 0.0, 0.8333, 0.2318], ["C", 0.0, 0.3333, 0.2318], ["H", 0.1667, 0.6667, 0.255], ["H", 0.3333, 0.0, 0.255], ["H", 0.1667, 0.1667, 0.255], ["H", 0.3333, 0.5, 0.255], ["H", 0.5, 0.8333, 0.255], ["H", 0.5, 0.3333, 0.255], ["H", 0.6667, 0.6667, 0.255], ["H", 0.8333, 0.0, 0.255], ["H", 0.6667, 0.1667, 0.255], ["H", 0.8333, 0.5, 0.255], ["H", 0.0, 0.8333, 0.255], ["H", 0.0, 0.3333, 0.255], ["O", 0.0808, 0.6745, 0.854], ["In", 0.7379, 0.2344, 0.8834], ["In", 0.6603, 0.1982, 0.655], ["In", 0.4389, 0.0331, 0.7599], ["In", 0.1274, 0.1125, 0.7148], ["O", 0.4366, 0.5655, 0.8031], ["O", 0.34, 0.1705, 0.9644], ["O", 0.7473, 0.9756, 0.7394], ["O", 0.5251, 0.3849, 0.7578], ["O", 0.2271, 0.9761, 0.8476], ["O", 0.9097, 0.3651, 0.856], ["O", 0.6525, 0.7795, 0.8533], ["O", 0.2373, 0.8801, 0.7788], ["O", 0.974, 0.6637, 0.913], ["O", 0.1649, 0.8356, 0.9628], ["In", 0.5882, 0.0236, 0.8194], ["O", 0.1512, 0.8247, 0.6289], ["O", 0.9785, 0.9024, 0.7315], ["In", 0.3993, 0.9904, 0.8782], ["O", 0.5738, 0.1422, 0.8537], ["O", 0.2909, 0.5736, 0.7486], ["O", 0.8962, 0.1732, 0.895], ["O", 0.9747, 0.5931, 0.7434], ["In", 0.834, 0.8412, 0.9401], ["In", 0.6597, 0.6174, 0.6572], ["O", 0.3306, 0.1419, 0.6264], ["O", 0.1669, 0.4932, 0.6816], ["O", 0.4696, 0.6522, 0.9126], ["O", 0.0002, 0.1804, 0.6927], ["In", 0.9147, 0.5126, 0.8283], ["Hf", 0.5087, 0.7077, 0.7712], ["O", 0.1852, 0.2749, 0.913], ["O", 0.7129, 0.8882, 0.9119], ["Hf", 0.1352, 0.079, 0.8262], ["O", 0.7046, 0.5001, 0.8251], ["O", 0.9893, 0.4996, 0.9637], ["In", 0.213, 0.7973, 0.8204], ["O", 0.0029, 0.012, 0.964], ["In", 0.3317, 0.4743, 0.9365], ["O", 0.3181, 0.0934, 0.7287], ["In", 0.1601, 0.6778, 0.9346], ["O", 0.0404, 0.0152, 0.7882], ["In", 0.355, 0.5481, 0.7073], ["O", 0.3393, 0.6769, 0.9624], ["O", 0.1088, 0.4986, 0.8037], ["In", 0.8291, 0.9687, 0.8738], ["In", 0.0368, 0.8092, 0.8786], ["O", 0.1664, 0.0325, 0.6764], ["In", 0.3399, 0.2828, 0.6552], ["O", 0.6745, 0.3538, 0.6285], ["In", 0.1749, 0.665, 0.6554], ["O", 0.6593, 0.8197, 0.6287], ["O", 0.4895, 0.478, 0.6304], ["In", 0.3353, 0.9987, 0.6884], ["O", 0.351, 0.6952, 0.6292], ["O", 0.5038, 0.8891, 0.7788], ["O", 0.094, 0.2284, 0.841], ["O", 0.9443, 0.8978, 0.8468], ["Hf", 0.2436, 0.4226, 0.818], ["O", 0.4864, 0.2081, 0.6771], ["O", 0.8226, 0.6693, 0.9643], ["O", 0.5822, 0.0459, 0.9096], ["In", 0.8151, 0.5003, 0.9391], ["In", 0.1768, 0.0904, 0.9319], ["O", 0.7218, 0.7864, 0.7828], ["Hf", 0.5297, 0.8571, 0.933], ["O", 0.8513, 0.3349, 0.6848], ["O", 0.844, 0.187, 0.6306], ["O", 0.6046, 0.1843, 0.7299], ["O", 0.9635, 0.7058, 0.8044], ["In", 0.7909, 0.1613, 0.7173], ["O", 0.34, 0.0907, 0.9086], ["In", 0.0864, 0.3555, 0.8775], ["O", 0.6646, 0.3331, 0.9665], ["In", 0.7576, 0.8096, 0.7192], ["O", 0.8241, 0.1638, 0.9643], ["O", 0.4937, 0.4947, 0.964], ["O", 0.5166, 0.001, 0.6289], ["O", 0.1673, 0.3416, 0.9667], ["In", 0.7652, 0.7237, 0.8223], ["Hf", 0.0148, 0.3129, 0.6601], ["In", 0.0262, 0.8079, 0.7649], ["O", 0.5153, 0.6751, 0.6773], ["O", 0.3382, 0.3372, 0.7001], ["Hf", 0.5315, 0.8506, 0.657], ["O", 0.1676, 0.3176, 0.6313], ["Hf", 0.5206, 0.3166, 0.7193], ["O", 0.2827, 0.5059, 0.8564], ["In", 0.4457, 0.7048, 0.8708], ["O", 0.7924, 0.0549, 0.8197], ["O", 0.339, 0.8003, 0.9046], ["In", 0.8571, 0.0373, 0.7789], ["In", 0.8875, 0.5351, 0.7021], ["O", 0.0191, 0.4861, 0.6305], ["O", 0.6779, 0.3479, 0.9102], ["O", 0.312, 0.2688, 0.8115], ["In", 0.5301, 0.3478, 0.8011], ["O", 0.6567, 0.0293, 0.6807], ["O", 0.6577, 0.8322, 0.9655], ["In", 0.9943, 0.2745, 0.9382], ["O", 0.9926, 0.9404, 0.9055], ["O", 0.1179, 0.4756, 0.9159], ["Hf", 0.0034, 0.8583, 0.6546], ["O", 0.9976, 0.9975, 0.6276], ["O", 0.8409, 0.6786, 0.6292], ["In", 0.5164, 0.172, 0.938], ["O", 0.9434, 0.2545, 0.7534], ["O", 0.4995, 0.9911, 0.9643], ["O", 0.3516, 0.8225, 0.6816], ["O", 0.6765, 0.4955, 0.6964], ["O", 0.5343, 0.1585, 0.7954], ["O", 0.035, 0.7095, 0.6796], ["In", 0.0714, 0.4771, 0.7589], ["O", 0.8239, 0.8034, 0.6784], ["O", 0.5566, 0.657, 0.7329], ["O", 0.4078, 0.8437, 0.8421]]}, "definitions": "The barrier for holes is the channel's valence edge less the insulator's, and that for electrons is the insulator's conduction edge less the channel's. By our own rule, the glass's valence edge passes over one filled level for every 20 anions, which in oxides usually puts it 0.2 to 0.7 eV under the highest, and with nitrogen can put it further. Its conduction edge passes over up to as many empty levels that are spread over fewer than ten atoms.", "run_times": ["r²SCAN and HSE06 on the channel's crystal (8 atoms): 8 s on 16 vCPUs (Intel Xeon).", "melt, quench and vibrations of the glass with PET-MAD, 6 runs (117 atoms): 931 to 2,139 s each on 4 vCPUs (AMD EPYC, Intel Xeon).", "r²SCAN relaxation of the glass in the DFT code, 6 runs (117 atoms): 132 to 347 s each on 16 vCPUs (AMD EPYC, Intel Xeon).", "levels of the glass in the DFT code, once with HSE06 and twice with dielectric-dependent PBE0, 6 runs (117 atoms): 385 to 1,039 s each on 16 vCPUs (AMD EPYC, Intel Xeon).", "melt and quench of the insulator on the channel with PET-MAD, 10 runs (284 atoms): 746 to 1,629 s each on 16 vCPUs (AMD EPYC, Intel Xeon).", "r²SCAN relaxation of the stack in the DFT code, 10 runs (380 atoms): 308 to 1,079 s each on 16 vCPUs (AMD EPYC, Intel Xeon)."]}